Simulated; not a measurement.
{"formula": "K6Yb3P5S20", "space_group": "C2/c", "property": "a calculation that gave no result", "of": "relaxed structure and ground state", "method": {"name": "revPBE", "program": "dft", "in_general": "The crystal is relaxed with density functional theory in a plane-wave PAW code, using revPBE, a GGA functional, with spin. DFT starts from a learned potential's guess (PET-MAD or PET-OMat) where that lies near the starting structure, and from the starting structure too where the guess goes far. A few collinear magnetic orders are tried wherever a moment survives, and the relaxation keeps the starting symmetry unless such an order lowers it. All this is at 0 K, for perfectly ordered crystals, without zero-point energy, spin–orbit coupling, a Hubbard U or long-range dispersion forces."}, "notes": ["Its times may leave out other runs that it had begun."], "structure": {"relaxed_in": null, "starting_structure": "a measured one from the Crystallography Open Database", "before_relaxation": {"space_group": "C2/c", "cell": {"a": 27.12, "b": 12.551, "c": 25.193, "beta": 118.94}, "sites": [["K", "8f", 0.0308, 0.1786, 0.0217], ["K", "8f", 0.0686, 0.2107, 0.2303], ["K", "8f", 0.0722, 0.2054, 0.732], ["K", "8f", 0.1682, 0.3326, 0.577], ["K", "8f", 0.1779, 0.4018, 0.3624], ["K", "8f", 0.2178, 0.2899, 0.0736], ["Yb", "8f", 0.0141, 0.4903, 0.8775], ["Yb", "8f", 0.125, 0.0062, 0.4374], ["Yb", "8f", 0.2327, 0.0302, 0.2434], ["P", "8f", 0.0674, 0.2624, 0.4078], ["P", "8f", 0.0831, 0.2621, 0.9056], ["P", "8f", 0.1267, 0.4623, 0.69], ["P", "8f", 0.1697, 0.0006, 0.5947], ["P", "8f", 0.1773, 0.0278, 0.3362], ["S", "8f", 0.021, 0.1267, 0.3848], ["S", "8f", 0.0341, 0.1338, 0.8969], ["S", "8f", 0.0454, 0.356, 0.4604], ["S", "8f", 0.0503, 0.3509, 0.332], ["S", "8f", 0.0505, 0.3483, 0.8263], ["S", "8f", 0.0679, 0.3733, 0.6204], ["S", "8f", 0.0821, 0.4445, 0.2177], ["S", "8f", 0.0863, 0.3658, 0.9706], ["S", "8f", 0.0935, 0.0479, 0.5278], ["S", "8f", 0.0951, 0.0302, 0.3158], ["S", "8f", 0.1503, 0.2248, 0.4515], ["S", "8f", 0.1599, 0.2024, 0.9277], ["S", "8f", 0.163, 0.1311, 0.1393], ["S", "8f", 0.1736, 0.4496, 0.1634], ["S", "8f", 0.1819, 0.3695, 0.7601], ["S", "8f", 0.1911, 0.1003, 0.7954], ["S", "8f", 0.1958, 0.1628, 0.3013], ["S", "8f", 0.2087, 0.1166, 0.6585], ["S", "8f", 0.2154, 0.0325, 0.0523], ["S", "8f", 0.2264, 0.0249, 0.4279]]}}, "notes_on_the_results": {"notes": ["It was stopped before it finished."]}, "run_times": {"this_calculation": ["The learned potential PET-MAD, first guess at the structure, which DFT may not use (136 atoms): 44 s on 4 vCPUs (AMD EPYC).", "revPBE single point, with its SCF unconverged, 54 runs (136 atoms, spin-polarised): from 10 min (3 k-points) to 4.4 h (12 k-points, light settings) on 16 vCPUs, summing to 111 h.", "revPBE single point, 6 runs (136 atoms): from 6.2 min (12 k-points, light settings) to 54 min (12 k-points, spin-polarised, light settings) on 16 vCPUs, summing to 2.6 h.", "revPBE single point, 31 runs (136 atoms, spin-polarised): from 41 min (3 k-points) to 4.5 h (12 k-points, light settings) on 32 vCPUs, summing to 58 h.", "revPBE relaxation (136 atoms, 9 k-points, spin-polarised, 8 steps): 2.5 h on 16 vCPUs (Intel Xeon).", "revPBE relaxation (136 atoms, 12 k-points, spin-polarised, 11 steps): 9.8 h on 32 vCPUs (AMD EPYC).", "revPBE relaxation, with its SCF unconverged (136 atoms, 12 k-points, spin-polarised): 93 min on 16 vCPUs (Intel Xeon).", "revPBE single point, out of memory, 22 runs (136 atoms, 12 k-points, spin-polarised, light settings): 1 to 3 s each on 32 vCPUs, summing to 30 s.", "Together these used 4056 vCPU-hours."]}}